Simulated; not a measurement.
{"fragment": "OH", "formula": "HO", "face": "NiSi(010)", "about": "Part of a network of reactions for the thermal atomic layer deposition of NiSi on itself. The slab was cut from the crystal at rev-vdW-DF2's lattice (a = 5.156, b = 3.364, c = 5.600 Å), and is 6.7 Å thick, with its lowest 40% of atoms held and Ni and Si outermost. In rev-vdW-DF2 its surface energy is 16% above that of the lowest face that was tried, (111), at chemical potentials midway between those of the film's equilibria with its two neighbouring solids. In rev-vdW-DF2's tests of this slab with Cl, CO and an adatom, a finer k-mesh than the energies' moved an energy of adsorption by up to 0.01 eV (0.9%), a wider cell (where the site was the same) by 0.05 eV (3.9%), and more held layers by 0.03 eV (2.3%), where the percentages are of those energies' mean size. Large adsorbates in the wide cell also shift the top atoms sideways, by up to 0.5 Å, which those tests don't cover. ", "method": "Plane-wave PAW DFT. rev-vdW-DF2 made the structures and vibrations, from starts that learned potentials proposed, and r²SCAN+rVV10, optB88-vdW and RPBE are single points on those structures. optB88-vdW is close kin to rev-vdW-DF2, so their agreement shows little, and RPBE has no dispersion, so it binds large fragments too weakly. A star marks what is adsorbed. Each fragment is alone in its cell on a clean face, where a film that grows is crowded and rough. Energies are electronic, with no zero-point energy unless they say so. The slab is Ni40Si40, with its lowest 32 atoms held, in a cell of 1.16 nm² by 22.5 Å, with a dipole correction. Its k-mesh is 2×2 shifted for structures and 3×3 shifted for energies, which are extrapolated from a Gaussian smearing of 0.2 eV. Each energy had a search for lower electronic states. rev-vdW-DF2's also tested for a magnet, and the other methods have spin only where it found one. Free molecules and solids were relaxed in rev-vdW-DF2 too, in cells and meshes of their own, and each method has one cutoff for them and the slab. Atoms count as bonded within 1.22 times the sum of their covalent radii plus 0.1 Å, and hollows of different stacking aren't told apart. Wavenumbers are with the slab held still, so by the reduced mass the stretch of a bond to one of its atoms is too low, by up to about half where that atom is much the lighter.", "search": "The learned potential PET-MAD relaxed 32 starts, which were made by docking it at random sites. It then tried 16 changes to the lowest. Another learned potential relaxed 48 more starts. DFT relaxed 3 of the proposed structures.", "known_errors": ["Against 9 binding energies of H, O and small molecules on Ru, Rh and Ir, derived from measurements, the mean absolute error was 0.33 eV (29% of the mean size) in rev-vdW-DF2, 0.49 (43%) in r²SCAN+rVV10, 0.33 (29%) in optB88-vdW and 0.29 (25%) in RPBE. In rev-vdW-DF2, all of them were too strong. RPBE's error is mostly that of NH₃ and two alkanes, which it binds too weakly or not at all. In rev-vdW-DF2, 7 differences between them of over 0.2 eV (0.61 on average) were 25% off, and 100% had the right sign. So rev-vdW-DF2 missed our pass mark (0.2 eV and 25%, with differences under 50% off and 85% right in sign). Trends between faces are barely tested. No measured case had a halogen, a precursor or a large ligand, or was on Mo or a compound.", "A random 75 early fragments were searched again, about three times as hard and from another seed. In rev-vdW-DF2 that found a state over 0.1 eV lower (3% of a mean formation energy) in 6 of them, by at most 0.8 eV. The larger ones among them had had about 50 to 65 starts on PET-MAD, where later ones have 112."], "formation_energy_eV": {"reaction": "H2O(g) → OH* + 0.5 H2(g)", "rev-vdW-DF2": -1.19, "r²SCAN+rVV10": -1.39, "optB88-vdW": -1.25, "RPBE": -0.84, "range": "0.55 eV, 47% of their mean size (0.20 eV without RPBE)", "signs": "agree"}, "in_rev-vdW-DF2": {"bonded": "O to 1 Si", "bonds_to_the_slab_Å": {"O1–Si(s)": [1.66]}, "own_bonds_Å": {"O1–H2": 0.97}, "bader_charge_e": -0.83, "bader_charges_e": {"O1": -1.39, "H2": 0.56}, "work_function_eV": {"clean": 5.01, "with_it": 5.09}, "largest_move_of_a_slab_atom_Å": 0.12, "structure_Å": "O1 0.00 0.00 1.63; H2 -0.97 -0.05 1.75; Si(s) 0.57 0.23 0.09"}, "run_times": ["a search for a fragment's poses with the learned potential PET-MAD (82 atoms): 175 s on 16 vCPUs (AMD EPYC).", "relaxations with a learned potential, and not DFT (82 atoms): 9 s on one shared H100.", "rev-vdW-DF2 relaxation of a slab, 4 runs (80 to 82 atoms): 40 to 88 s each on 16 vCPUs (AMD EPYC, Intel Xeon).", "rev-vdW-DF2 single point on a slab, with a search for lower electronic states, 3 runs (80 to 82 atoms): 25 to 288 s each on 16 vCPUs (AMD EPYC, Intel Xeon).", "r²SCAN+rVV10 single point on a slab, with a search for lower electronic states, 2 runs (80 to 82 atoms): 243 to 653 s each on 16 vCPUs (Intel Xeon).", "optB88-vdW single point on a slab, with a search for lower electronic states, 2 runs (80 to 82 atoms): 48 to 110 s each on 16 vCPUs (Intel Xeon).", "RPBE single point on a slab, with a search for lower electronic states, 2 runs (80 to 82 atoms): 28 to 59 s each on 16 vCPUs (AMD EPYC, Intel Xeon).", "rev-vdW-DF2 force constants of an adsorbate by finite differences in the DFT code (82 atoms): 152 s on 16 vCPUs (AMD EPYC)."]}